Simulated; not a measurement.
{"formula": "La2RhZn", "space_group": "P2/m", "property": "electric field gradients and quadrupole couplings", "method": {"name": "r²SCAN", "program": "dft", "known_error": "In our tests on 74 crystals, 83 quadrupole couplings of various elements lay typically 10% from the measured ones, and within 25% four times in five, though small ones can be far off."}, "notes": ["The gradients are for atoms at rest. Vzz is the tensor's principal value of largest size. A coupling is the size of eQVzz/h, for the isotope's tabulated quadrupole moment Q (Stone, IAEA, INDC(NDS)-0833, 2021)."], "caution": "Some of these results are doubtful; see the notes after them.", "structure": {"cell": {"a": 3.829, "b": 3.759, "c": 7.034, "beta": 97.82}, "sites": [["La", "2m", 0.4179, 0, 0.2327], ["Rh", "1b", 0, 0.5, 0], ["Zn", "1f", 0, 0.5, 0.5]], "relaxed_in": "r²SCAN", "starting_structure": "a calculated one from the Alexandria database"}, "values": {"sites": {"La": {"Vzz_1e21_V_per_m2": 5.85, "asymmetry": 0.53, "Vzz_axis": "at 56° to its shortest bond (to Rh)", "isotope": "139La", "quadrupole_coupling_size_MHz": 29.1, "highest_NQR_line_MHz": 6.06}, "Rh": {"Vzz_1e21_V_per_m2": -15.7, "asymmetry": 0.17}, "Zn": {"Vzz_1e21_V_per_m2": 1.77, "asymmetry": 0.35, "isotope": "67Zn", "quadrupole_coupling_size_MHz": 5.23, "highest_NQR_line_MHz": 1.53}}}, "ground_state": {"method": "r²SCAN", "program": "dft", "energy_above_hull_meV_per_atom": 73, "magnetic_order": "none"}, "notes_on_the_results": {"notes": ["At Rh and Zn, a coarser mesh of k-points may change the gradient by up to a quarter, or by 0.04 × 10²¹ V/m² where it is small.", "The remaining notes are on the crystal's structure and ground state.", "Another structure of this formula, one from Alexandria in space group P2_1/m, lies 52 meV per atom below the crystal."]}, "run_times": {"this_property": ["r²SCAN single point with electric field gradients, 2 runs (4 atoms): 38 s (4,032 k-points) and 1.9 min (10,032 k-points) on 16 vCPUs (Intel Xeon)."]}}